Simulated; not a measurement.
{"step": "cyclo[CCH2CH2CCHCH2CH2CH]* → cyclo[CCCH2CH2CCHCH2CH2]* + H*", "face": "Ir(211)", "about": "Part of a network of reactions for the thermal atomic layer deposition of Ir on itself. The slab was cut from the crystal at rev-vdW-DF2's lattice (a = 3.859 Å), and is 8.5 Å thick, with its lowest 50% of atoms held. It has (111) terraces three atoms wide, between (100) steps. In rev-vdW-DF2's tests of this slab with Cl, CO and an adatom, a finer k-mesh than the energies' moved an energy of adsorption by up to 0.008 eV (0.4%), a wider cell (where the site was the same) by 0.009 eV (0.5%), and more held layers by 0.02 eV (1.2%), where the percentages are of those energies' mean size.", "method": "Plane-wave PAW DFT in our DFT code. rev-vdW-DF2 made the structures and vibrations, from starts that learned potentials proposed, and r²SCAN+rVV10, optB88-vdW and RPBE are single points on those structures. optB88-vdW is close kin to rev-vdW-DF2, so their agreement shows little, and RPBE has no dispersion, so it binds large fragments too weakly. A star marks what is adsorbed. Each fragment is alone in its cell on a clean face, where a film that grows is crowded and rough. Energies are electronic, with no zero-point energy unless they say so. The slab is Ir72, with its lowest 36 atoms held, in a cell of 1.09 nm² by 25 Å, with a dipole correction. Its k-mesh is 2×2 shifted for structures and 3×3 shifted for energies, which are extrapolated from a Gaussian smearing of 0.2 eV. Each energy had a search for lower electronic states. rev-vdW-DF2's also tested for a magnet, and the other methods have spin only where it found one. Wavenumbers are with the slab held still, so by the reduced mass the stretch of a bond to one of its atoms is too low, by up to about half where that atom is much the lighter. Reactants and products are each at their lowest found, and apart, from runs that aren't among those timed here. Atoms count as bonded within 1.22 times the sum of their covalent radii plus 0.1 Å, and hollows of different stacking aren't told apart.", "search": "The learned potential PET-MAD began 18 scans and 40 guesses with the bonds half made, and refined the lowest, which it also tried at 24 other places. Another learned potential climbed from 32 copies of the lowest tops. DFT tried 3 of the lowest paths, and a lower one may exist. Moves between sites and conformers are taken to be faster than the step. One calculator jumped between all these structures, which is the likely cause of any warning on its trajectory's energy.", "known_errors": ["Against 15 barriers of small molecules on Ru, Rh, Ir and NiAl, derived from measurements (three are those of functionals that match molecular beams, one of them RPBE), the mean absolute error was 0.41 eV (46% of the mean size) in rev-vdW-DF2, 0.50 (55%) in r²SCAN+rVV10, 0.35 (39%) in optB88-vdW and 0.16 (18%) in RPBE. On average rev-vdW-DF2 put the 7 from the gas 0.56 eV (77%) too low, the 5 splittings on the surface 0.29 eV (31%) too low and the 3 recombinations 0.28 eV (22%) too high. In rev-vdW-DF2, 29 differences between them of over 0.2 eV (0.87 on average) were 58% off, and 86% had the right sign. So rev-vdW-DF2 missed our pass mark (0.2 eV and 25%, with differences under 50% off and 85% right in sign). RPBE met it. Trends between faces are barely tested. No measured case had a halogen, a precursor or a large ligand, or was on Mo or a silicide.", "A random 162 steps were searched again on PET-MAD alone, about three times as hard and from another seed. In rev-vdW-DF2 its top was over 0.1 eV lower (about 14% of a typical barrier) in 24, and that much higher in 11. Only 10 of the lower ones were converged saddles that lead to the products, and those were at most 0.5 eV lower.", "As a test of the program alone, VASP made r²SCAN+rVV10 single points on the same structures for 1099 steps of smaller fragments without spin. Its barriers differed from our DFT code's by a mean 0.004 eV (0.6% of their mean size), and by at most 0.03."], "outcome": "The top is a saddle that was converged on DFT's forces, with a negative curvature along its mode. DFT relaxations from its two sides gave the structures before and after it. Those could stop at 0.05 eV/Å, so either may be a shelf and no true minimum.", "top_above_the_reactants_eV": {"rev-vdW-DF2": 0.03, "r²SCAN+rVV10": -0.09, "optB88-vdW": 0.1, "RPBE": 0.04, "range": "0.19 eV, of values near zero (0.19 eV without RPBE)"}, "reaction_energy_eV": {"rev-vdW-DF2": -0.88, "r²SCAN+rVV10": -1.05, "optB88-vdW": -0.81, "RPBE": -0.87, "range": "0.24 eV, 27% of their mean size (0.24 eV without RPBE)", "signs": "agree"}, "rates": {"about": "By transition-state theory, at kT/h over the highest in free energy of the top and the two sides, with no tunnelling, diffusion or count of equivalent paths. Where two fragments meet, a constant is per site, and is to be multiplied by both coverages. The adsorbate's atoms vibrate harmonically on a rigid slab, with imaginary modes and those under 50 cm⁻¹ raised to that, which understates the entropy of what is loosely bound.", "°C": [200, 300, 400], "forward": {"rev-vdW-DF2_zero_point_change_to_the_top_eV": -0.09, "rev-vdW-DF2_prefactor_over_the_top_at_300_°C_per_s": "5.8e+12", "log10_rate_constant_per_s": {"rev-vdW-DF2": [13.0, 13.1, 13.1], "r²SCAN+rVV10": [13.0, 13.1, 13.1], "optB88-vdW": [12.6, 12.7, 12.7], "RPBE": [13.0, 13.1, 13.1], "range": [0.4, 0.4, 0.4], "range_without_RPBE": [0.4, 0.4, 0.4]}}, "backward": {"rev-vdW-DF2_zero_point_change_to_the_top_eV": 0.01, "rev-vdW-DF2_prefactor_over_the_top_at_300_°C_per_s": "5.4e+12", "log10_rate_constant_per_s": {"rev-vdW-DF2": [2.5, 4.4, 5.8], "r²SCAN+rVV10": [0.7, 2.9, 4.5], "optB88-vdW": [2.9, 4.6, 5.8], "RPBE": [2.6, 4.5, 5.8], "range": [2.2, 1.7, 1.3], "range_without_RPBE": [2.2, 1.7, 1.3]}}}, "in_rev-vdW-DF2": {"apart": {"cyclo[CCH2CH2CCHCH2CH2CH]*": "C to 2 Ir (×2); C to 1 Ir (×2)", "cyclo[CCCH2CH2CCHCH2CH2]*": "C to 2 Ir (×3); C to 1 Ir", "H*": "H to 2 Ir"}, "along_the_path": {"before": {"eV_against_the_top_on_the_structures_mesh": 0.0, "parting_C10–H11_Å": 1.26, "bonded": "C to 2 Ir (×3); C to 1 Ir; H to 1 Ir"}, "top": {"eV_against_the_top_on_the_structures_mesh": 0.0, "parting_C10–H11_Å": 1.32, "bonded": "C to 2 Ir (×3); C to 1 Ir; H to 1 Ir"}, "after": {"eV_against_the_top_on_the_structures_mesh": -0.89, "parting_C10–H11_Å": 2.82, "bonded": "C to 2 Ir (×3); C to 1 Ir; H to 2 Ir"}}, "at_the_top": {"bonds_to_the_slab_Å": {"C1–Ir(s)": [2.03, 2.18], "C2–Ir(s)": [2.18], "C10–Ir(s)": [2.14, 2.24], "H11–Ir(s)": [1.71], "C12–Ir(s)": [2.06, 2.19]}, "own_bonds_Å": {"C1–C2": 1.44, "C2–C4": 1.52, "C4–C7": 1.54, "C7–C10": 1.53, "C10–H11": 1.32, "C10–C12": 1.44, "C12–C13": 1.52, "C1–C16": 1.53, "C13–C16": 1.56}, "bader_charge_e": -0.35, "bader_charges_e": {"C1": -0.23, "C2": -0.08, "C4": 0.05, "C7": 0.05, "C10": -0.21, "C12": -0.2, "C13": 0.04, "C16": 0.04}, "work_function_eV": {"clean": 5.53, "with_it": 4.36}, "d_band_centre_of_the_bonded_atoms_when_clean_eV": -2.0, "largest_move_of_a_slab_atom_Å": 0.18, "wavenumbers_cm-1": "61i 101 163 184 207 231 280 298 334 364 433 451 524 546 648 674 689 792 799 810 840 852 888 915 963 977 1008 1049 1072 1134 1153 1175 1189 1240 1250 1278 1283 1300 1317 1368 1403 1416 1426 1450 1810 2887 2906 2920 2942 2951 2964 2986 2993 3015", "structure_Å": "C1 0.00 0.00 1.70; C2 1.35 0.46 1.86; H3 1.59 1.47 1.49; C4 2.33 -0.05 2.90; H5 2.12 0.42 3.88; H6 3.33 0.30 2.59; C7 2.36 -1.58 3.04; H8 1.64 -1.94 3.79; H9 3.36 -1.89 3.39; C10 2.07 -2.28 1.71; H11 2.98 -3.23 1.65; C12 0.76 -2.70 1.29; C13 -0.47 -2.49 2.17; H14 -1.37 -2.79 1.61; H15 -0.41 -3.18 3.04; C16 -0.63 -1.02 2.65; H17 -1.70 -0.80 2.75; H18 -0.19 -0.88 3.65; Ir(s) 1.24 -0.90 0.15; Ir(s) -0.98 0.74 0.09; Ir(s) 3.37 -2.70 0.07; Ir(s) 0.83 -3.53 -0.60"}}, "notes": ["In r²SCAN+rVV10 the top lies below the reactants or the products, so the barrier is only the rise to the higher of those."], "run_times": ["a search for a fragment's poses with the learned potential PET-MAD (90 atoms): 672 s on 16 vCPUs (AMD EPYC).", "a search for a step's saddles with the learned potential PET-MAD (90 atoms): 372 s on 16 vCPUs (AMD EPYC).", "rev-vdW-DF2 search for a saddle and its ends in our DFT code, with the learned potential PET-MAD choosing the steps (90 atoms): 748 s on 16 vCPUs (AMD EPYC).", "rev-vdW-DF2 relaxation of a slab in our DFT code (72 atoms): 37 s on 16 vCPUs (AMD EPYC).", "rev-vdW-DF2 single point on a slab in our DFT code, with a search for lower electronic states, 3 runs (72 to 90 atoms): 23 to 583 s each on 16 vCPUs (AMD EPYC, Intel Xeon).", "r²SCAN+rVV10 single point on a slab in our DFT code, with a search for lower electronic states, 2 runs (72 to 90 atoms): 120 to 180 s each on 16 vCPUs (AMD EPYC).", "optB88-vdW single point on a slab in our DFT code, with a search for lower electronic states, 2 runs (72 to 90 atoms): 48 to 53 s each on 16 vCPUs (AMD EPYC).", "RPBE single point on a slab in our DFT code, with a search for lower electronic states, 2 runs (72 to 90 atoms): 37 to 44 s each on 16 vCPUs (AMD EPYC).", "searches for saddles and their ends with a learned potential, and not DFT (90 atoms): 17 s on one shared H100.", "rev-vdW-DF2 force constants of an adsorbate by finite differences in our DFT code, 3 runs (90 atoms): 638 to 944 s each on 16 vCPUs (AMD EPYC, Intel Xeon)."]}